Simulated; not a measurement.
{"formula": "LuGaO3", "space_group": "P6_3cm", "property": "spontaneous polarisation and its reversal", "method": {"name": "r²SCAN, by the Berry phase along a path from a relaxed non-polar structure, at 0 K", "program": "The DFT code, with our own scripts for that structure, the path, the branch and the barrier", "known_error": "In our tests on 22 ferroelectric phases, the polarisation at 0 K was typically 28% from the one measured at finite temperature and usually too high, by half or more in all five with barriers under 5 meV per atom. At worst it was 6.6 times the measured one in SrBi₂Ta₂O₉ and 3.5 times in Sn₂P₂S₆, or 1.9 and 2.3 times other published values, which we took up only after seeing those misses. No measurement tests the barrier or the field."}, "notes": ["The polarisation is the change from the reference, a non-polar structure halfway to the reversed crystal, on the one branch that the Berry phase follows over 5 points of a path from there to the crystal, which are interpolated and not relaxed. It is the charge that this route carries, and one that moves other atoms, or turns whole molecules, can give another size or the opposite sign.", "The reference was relaxed with its symmetry held, and is given with its own axes, origin and order of sites.", "The shifts of the crystal's sites run from the reference to the crystal, and are measured from the mean of the O atoms.", "The reference is the top of the path. Another route could be easier.", "The ideal field comes from the path's steepest slope of the energy against the polarisation, with the whole crystal turning over at once. Real crystals switch at far lower fields, by moving the walls between domains, if they don't break down first.", "Of six far references that were found, DFT was given only the two that a learned potential, PET-OMat, chose after relaxing each itself. No value here is the potential's.", "The remaining notes are on the crystal's structure and ground state.", "The gap in r²SCAN is typically 20 to 30% too narrow, by our tests."], "caution": "Some of these results are doubtful; see the notes after them.", "structure": {"cell": {"a": 5.933, "c": 11.615}, "sites": [["Lu", "2a", 0, 0, 0], ["Lu", "4b", "1/3", "2/3", 0.0426], ["Ga", "6c", 0.3342, 0, 0.2751], ["O", "2a", 0, 0, 0.2988], ["O", "4b", "1/3", "2/3", 0.2552], ["O", "6c", 0.3048, 0, 0.112], ["O", "6c", 0.3615, 0, 0.4369]], "relaxed_in": "r²SCAN", "starting_structure": "a calculated one from the Materials Project"}, "values": {"spontaneous_polarisation_μC_per_cm2": 7.9, "switching_barrier_upper_bound_meV_per_atom": 4.0, "polar_well_depth_upper_bound_meV_per_atom": 4.0, "ideal_switching_field_upper_bound_MV_per_cm": 10.5, "its_components_along_the_axes_μC_per_cm2": {"c": 7.9}, "quanta_between_branches_μC_per_cm2": {"c": 52.6}, "shifts_along_the_polarisation_Å": {"Lu1": -0.01, "Lu2": 0.1, "Ga": 0.03, "O1": 0.04, "O2": -0.07, "O3": 0.02, "O4": 0.02}, "reference_band_gap_eV": 3.15, "reference_energy_above_the_crystal_meV_per_atom": 4.0, "reference_structure": {"space_group": "P-3c1", "cell": {"a": 5.932, "c": 11.634}, "sites": [["Lu", "2b", 0, 0, 0], ["Lu", "4d", "1/3", "2/3", 0.0224], ["Ga", "6f", 0.3321, 0, 0.25], ["O", "2a", 0, 0, 0.25], ["O", "4d", "1/3", "2/3", 0.2274], ["O", "12g", 0.0296, 0.3484, 0.4126]]}}, "ground_state": {"method": "r²SCAN", "program": "dft", "energy_above_hull_meV_per_atom": 12, "magnetic_order": "none"}, "notes_on_the_results": {"notes": ["The path has a gap at every point that was calculated.", "Another reference, in space group P6_3/mmc, lies 23.2 meV per atom above the crystal. Its unrelaxed path's barrier is 23.2 meV per atom. It gives the same polarisation.", "The search went on to far references, which take a large shear, or a shift of over 1.2 Å for some atom or 0.56 Å as a root mean square. Their paths' values are printed only for comparison, since a real crystal may well not switch by so long a route.", "A far one, in space group C2/c, lies 232 meV per atom above the crystal. Its unrelaxed path's barrier is 390 meV per atom, and it carries 7.9 μC/cm².", "A far one, in space group C2/c, lies 232 meV per atom above the crystal. Its unrelaxed path's barrier is 402 meV per atom, and it carries 7.9 μC/cm²."]}, "run_times": {"this_property": ["r²SCAN relaxation, 6 runs (30 atoms): from 8 s (24 k-points, 2 steps) to 32 s (32 k-points, 11 steps) on 16 vCPUs (AMD EPYC), summing to 1.7 min.", "r²SCAN single point, 4 runs (30 atoms): from 10 s (196 k-points) to 26 s (108 k-points) on 16 vCPUs (AMD EPYC), summing to 66 s.", "r²SCAN single point (10 atoms, 484 k-points): 11 s on 4 vCPUs (AMD EPYC).", "r²SCAN single point with band energies, 5 runs (30 atoms): from 11 s (24 k-points, bands at 10 k-points) to 23 s (24 k-points, bands at 62 k-points) on 16 vCPUs (AMD EPYC), summing to 81 s.", "r²SCAN single point with band energies, 3 runs: from 7 s (10 atoms, 98 k-points, bands at 6 k-points) to 21 s (30 atoms, 36 k-points, bands at 4 k-points) on 4 vCPUs (AMD EPYC), summing to 39 s.", "r²SCAN single point with Berry-phase polarisation, 10 runs (30 atoms, 75 k-points): 1.9 to 3.6 min each on 4 vCPUs (AMD EPYC), summing to 29 min.", "r²SCAN single point with Berry-phase polarisation, 20 runs (30 atoms, 75 k-points): 85 s to 3.6 min each on 16 vCPUs (AMD EPYC), summing to 47 min.", "The learned potential PET-OMat, screening of polarisation-switching paths (30 atoms, 6 paths): 67 s on 4 vCPUs (AMD EPYC).", "Together these used 16 vCPU-hours."]}}